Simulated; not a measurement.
{"formula": "Ti3RuRh2", "space_group": "P4/mmm", "property": "Bader charges", "method": {"name": "r²SCAN, with Bader's analysis of the density", "program": "our DFT code", "known_error": "In our tests on over 100 crystals, our DFT code's and VASP's mean charges of an element differed by 0.01 e in the median, and by about 0.3 e at most, in perchlorates, where our DFT code's match a calculation with all the electrons."}, "notes": ["A Bader charge is not an oxidation state: in a salt it's usually smaller, and in an alloy it also counts how the atoms share the space.", "Our own script averages the atoms' charges, and gives any maximum of the density on a bond between two like atoms of a non-metal or metalloid to those atoms.", "Electrons between the atoms, as in an electride, count as an atom's unless the density has a maximum there."], "structure": {"cell": {"a": 3.107, "c": 9.088}, "sites": [["Ti", "1a", 0, 0, 0], ["Ti", "2g", 0, 0, 0.3356], ["Ru", "1d", 0.5, 0.5, 0.5], ["Rh", "2h", 0.5, 0.5, 0.1651]], "relaxed_in": "r²SCAN", "starting_structure": "a calculated one from the Alexandria database"}, "values": {"mean_charges_e": {"Ti": 1.45, "Ru": -1.46, "Rh": -1.45}, "mean_basin_volumes_Å3": {"Ti": 9.4, "Ru": 19.9, "Rh": 19.8}}, "ground_state": {"method": "r²SCAN", "program": "our DFT code", "energy_above_hull_meV_per_atom": 26, "magnetic_order": "none"}, "run_times": {"this_property": ["Our DFT code, r²SCAN single point with Bader charges (6 atoms, 968 k-points): 14 s on 4 vCPUs (AMD EPYC)."]}}